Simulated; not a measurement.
{"formula": "NaCaTmF6", "space_group": "P3", "property": "refractive index and optical absorption", "method": {"name": "r²SCAN by independent particles, moved to HSE06's gap, without excitons, local fields, phonons or spin–orbit coupling", "program": "our DFT code", "known_error": "We have no test with 4f electrons held in the core, and in our tests on 54 other crystals with direct gaps over 1.2 eV, it missed the refractive index measured below the gap by 3% on average."}, "notes": ["The 4f electrons of Tm are held in the core, so every transition from or to them is missing, and the real crystal can absorb light below these onsets.", "The onsets rest on HSE06's gap, which is too narrow in such halides, and leave out excitons, which lower a real edge and so take back part of that error. In our tests on five, that gap lay from 1.5 eV under the measured edge of absorption to 0.3 above it.", "The remaining notes are on the crystal's structure and ground state.", "Tm is calculated as trivalent, with its 4f electrons held in the core, so their moment and levels are left out. Its PAW file is pslibrary's, regenerated with an added f projector that was set by agreement with VASP.", "Tm's empty 4f level may really lie below the conduction band, and narrow the gap.", "The gap in r²SCAN is usually too narrow, unless a real 4f level lies inside it."], "values": {"refractive_index_at_long_wavelengths": 1.49, "electronic_permittivity": 2.23, "refractive_index_at_589_nm": 1.5, "refractive_index_at_589_nm_by_polarisation": {"across c": 1.5, "along c": 1.51}, "birefringence_at_long_wavelengths": 0.01, "birefringence_at_589_nm": 0.01, "abbe_number": 110, "onset_of_direct_absorption_at_1_per_μm_eV": 9.98, "onset_above_band_gap_eV": 0.06, "onset_of_direct_absorption_at_10_per_μm_eV": 10.53, "direct_absorption_at_589_nm_per_μm": 0, "efficiency_of_an_ideal_solar_cell_0.5_μm_thick_by_direct_absorption_percent": 0.0}, "structure": {"cell": {"a": 5.923, "c": 3.486}, "sites": [["Na", "1a", 0, 0, 0], ["Ca", "1b", "1/3", "2/3", 0.2189], ["Tm", "1c", "2/3", "1/3", 0.7081], ["F", "3d", 0.0669, 0.6846, 0.7148], ["F", "3d", 0.4026, 0.0966, 0.2106]], "relaxed_in": "r²SCAN", "starting_structure": "a calculated one, made by putting other elements into a structure from the Materials Project or the Crystallography Open Database and relaxing it with the learned potential PET-OMat"}, "ground_state": {"method": "r²SCAN", "program": "our DFT code", "energy_above_hull_meV_per_atom": 0, "magnetic_order_without_4f_moments": "none"}, "notes_on_the_results": {"notes": ["Every transition is moved up by 1.35 eV, which makes the least direct gap 9.94 eV, as in HSE06. That is also its band gap, to within 0.02 eV.", "The transition across r²SCAN's least direct gap, at Γ, is allowed: its Kane energy 2|p|²/m is 2.57 eV, as a mean over polarisations (0.00 across c and 7.7 along c). Another strong transition lies only 0.07 eV higher, and isn't counted.", "The polarisations' onsets lie close together: their spread, from where one reaches 1 per μm to where all do, is 0.07 eV.", "Up to 17 eV, the mean ε₂, smoothed by 0.1 eV, has a peak of 4.2 at 13.0 eV."]}, "run_times": {"this_property": ["Our DFT code, HSE06 single point with band energies (9 atoms, 48 k-points, bands at 1 k-point): 18 s on 16 vCPUs (Intel Xeon).", "Our DFT code, r²SCAN single point with independent-particle optics (9 atoms, 162 k-points, 78 bands, k·p interpolation between the k-points): 47 s on 4 vCPUs (Intel Xeon).", "Our DFT code, r²SCAN single point with independent-particle optics (9 atoms, 162 k-points, 1 k-point for the optics, 32 empty bands): 23 s on 4 vCPUs (Intel Xeon).", "Together these used 9.5 vCPU-minutes."]}}